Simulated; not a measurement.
{"formula": "Mg6Cu2In", "space_group": "Immm", "property": "plasma frequency and Fermi velocity", "method": {"name": "r²SCAN", "program": "The DFT code and BoltzTraP2 26.3.1", "known_error": "In our tests on 28 metals, its plasma frequencies missed the measured ones by 13% in the median and were mostly too high, most of all in the magnets Fe and FeSn, at 1.7 and 2.6 times the measured."}, "notes": ["BoltzTraP2 interpolated the bands from 1879 irreducible k-points. The sums over the Fermi surface are at 300 K, without spin–orbit coupling. The plasma frequency is Drude's, unscreened. All electrons are taken to have one mean free path λ, which isn't calculated. Correlations that make electrons heavier are left out."], "structure": {"cell": {"a": 8.296, "b": 8.805, "c": 9.72}, "sites": [["Mg", "8l", 0, 0.1936, 0.1697], ["Mg", "8m", 0.2953, 0, 0.2484], ["Mg", "8n", 0.312, 0.2891, 0], ["Cu", "4e", 0.1619, 0, 0], ["Cu", "4i", 0, 0, 0.3761], ["In", "2b", 0, 0.5, 0.5], ["In", "2d", 0.5, 0, 0.5]], "relaxed_in": "r²SCAN", "starting_structure": "a calculated one from the Alexandria database"}, "values": {"plasma_frequency_eV": 4.77, "rms_fermi_velocity_1e5_m_per_s": 7.6, "resistivity_times_mean_free_path_1e-16_ohm_m2": 17.5, "lowest_plasma_frequency_eV": 4.57, "highest_plasma_frequency_eV": 4.97, "resistivity_times_mean_free_path_along_best_axis_1e-16_ohm_m2": 15.9, "resistivity_times_mean_free_path_along_worst_axis_1e-16_ohm_m2": 18.4}, "ground_state": {"method": "r²SCAN", "program": "dft", "energy_above_hull_meV_per_atom": 22, "magnetic_order": "none"}, "notes_on_the_results": {"notes": ["The plasma frequency is 4.97 eV along b, 4.75 along a and 4.57 along c, with a root mean square of 4.77. On their own k-mesh, these sums have 0.30 states per eV and atom at the Fermi level.", "The resistivity times λ is 15.9 × 10⁻¹⁶ Ω m² along b, 18.3 along a and 18.4 along c, with a harmonic mean of 17.5."]}, "run_times": {"this_property": ["r²SCAN single point with band energies, 10 runs (18 atoms, 5×5×5 k-mesh): from 10 s (bands at 46 k-points) to 62 s (bands at 939 k-points) on 16 vCPUs (AMD EPYC), summing to 5.6 min.", "BoltzTraP2, band interpolation and Boltzmann transport, 5 runs (18 atoms, 8 bands): from 6 s (46 irreducible k-points) to 25 s (1,879 irreducible k-points) on 4 vCPUs (AMD EPYC), summing to 59 s.", "Together these used 94 vCPU-minutes."]}}